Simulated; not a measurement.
{"formula": "Li2AgNiCl6", "space_group": "P1", "property": "electric field gradients and quadrupole couplings", "method": {"name": "r²SCAN+U (U = 2.4 eV on Ni)", "program": "our DFT code", "known_error": "In our tests on 74 crystals, none a known magnet or with a U, 83 quadrupole couplings lay typically 10% from the measured ones, but small ones can be far off, and in four salts with nearly degenerate d orbitals Fe's Mössbauer splittings were mostly 1.6 to 3 times too large."}, "notes": ["The gradients are for atoms at rest. Vzz is the tensor's principal value of largest size. A coupling is the size of eQVzz/h, for the isotope's tabulated quadrupole moment Q (Stone, IAEA, INDC(NDS)-0833, 2021). A site's number counts its element's sites in the structure's order.", "The gradient at Ni is less sure than the known error says. In our repeats of gradients over 0.3 × 10²¹ V/m² that passed our other checks, our DFT code's and VASP's sizes differed by over a quarter at 17 of 48 sites of Ni and 12 of 44 of Ir, against 4% of all others.", "The gradients are those of the magnetic state, whose order, uneven filling of the orbitals or slight distortion can give a site a gradient or an asymmetry that the structure's symmetry forbids. Where it makes a site's atoms differ, the largest is given. An NQR line leaves out the hyperfine field of that order, which would split it.", "The remaining notes are on the crystal's structure and ground state.", "r²SCAN+U can choose the wrong magnetic order, or give one to a crystal that really has none."], "caution": "The crystal's structure or ground state is in some doubt; see the notes after the results.", "structure": {"cell": {"a": 6.178, "b": 6.311, "c": 6.681, "alpha": 63.44, "beta": 89.29, "gamma": 62.49}, "sites": [["Li", "1a", 0, 0, 0], ["Li", "1a", 0.4873, 0.0395, 0.4727], ["Ag", "1a", 0.2863, 0.4277, 0.9096], ["Ni", "1a", 0.7955, 0.417, 0.4234], ["Cl", "1a", 0.0572, 0.2471, 0.1905], ["Cl", "1a", 0.1844, 0.2484, 0.6837], ["Cl", "1a", 0.4068, 0.5457, 0.1857], ["Cl", "1a", 0.5593, 0.5635, 0.6748], ["Cl", "1a", 0.7217, 0.8665, 0.2123], ["Cl", "1a", 0.8609, 0.972, 0.6645]], "relaxed_in": "r²SCAN+U (U = 2.4 eV on Ni)", "starting_structure": "a calculated one from the Alexandria database"}, "values": {"sites": {"Li1": {"Vzz_1e21_V_per_m2": 0.065, "asymmetry": 0.39, "isotope": "7Li", "quadrupole_coupling_size_MHz": 0.063, "highest_NQR_line_MHz": 0.032}, "Li2": {"Vzz_1e21_V_per_m2": 0.045, "asymmetry": 0.34, "isotope": "7Li", "quadrupole_coupling_size_MHz": 0.044, "highest_NQR_line_MHz": 0.022}, "Ag": {"Vzz_1e21_V_per_m2": -8.53, "asymmetry": 0.04}, "Ni": {"Vzz_1e21_V_per_m2": -4.73, "asymmetry": 0.21, "isotope": "61Ni", "quadrupole_coupling_size_MHz": 18.5, "highest_NQR_line_MHz": 9.34}, "Cl1": {"Vzz_1e21_V_per_m2": 14.3, "asymmetry": 0.42, "Vzz_axis": "at 32° to its shortest bond (to Ni)", "isotope": "35Cl", "quadrupole_coupling_size_MHz": 28.2, "highest_NQR_line_MHz": 14.5}, "Cl2": {"Vzz_1e21_V_per_m2": 14.7, "asymmetry": 0.36, "Vzz_axis": "at 33° to its shortest bond (to Ni)", "isotope": "35Cl", "quadrupole_coupling_size_MHz": 29.0, "highest_NQR_line_MHz": 14.8}, "Cl3": {"Vzz_1e21_V_per_m2": 15.9, "asymmetry": 0.47, "Vzz_axis": "at 28° to its shortest bond (to Ni)", "isotope": "35Cl", "quadrupole_coupling_size_MHz": 31.5, "highest_NQR_line_MHz": 16.3}, "Cl4": {"Vzz_1e21_V_per_m2": 16.1, "asymmetry": 0.44, "Vzz_axis": "at 33° to its shortest bond (to Ni)", "isotope": "35Cl", "quadrupole_coupling_size_MHz": 31.7, "highest_NQR_line_MHz": 16.4}, "Cl5": {"Vzz_1e21_V_per_m2": 11.1, "asymmetry": 0.5, "Vzz_axis": "towards a neighbouring Ni", "isotope": "35Cl", "quadrupole_coupling_size_MHz": 21.9, "highest_NQR_line_MHz": 11.4}, "Cl6": {"Vzz_1e21_V_per_m2": 10.1, "asymmetry": 0.55, "Vzz_axis": "towards a neighbouring Ni", "isotope": "35Cl", "quadrupole_coupling_size_MHz": 20.0, "highest_NQR_line_MHz": 10.5}}}, "ground_state": {"method": "r²SCAN+U", "program": "our DFT code", "energy_above_hull_meV_per_atom": 45, "magnetic_order": "antiferromagnetic", "kind_of_order_is_decided_in_this_method": false}, "notes_on_the_results": {"notes": ["By Löwdin's projections, Cl2's p orbital along the axis of Vzz holds 1.71 electrons, and the two across it 1.93 each on average; Cl3's p orbital along the axis of Vzz holds 1.71 electrons, and the two across it 1.93 each on average; Cl4's p orbital along the axis of Vzz holds 1.69 electrons, and the two across it 1.93 each on average. These counts move charge from anions to cations, so they compare only between sites with like neighbours, and to about 0.03 electron. In our tests such counts followed large changes of a gradient, but not always those of about 10%.", "The remaining notes are on the crystal's structure and ground state.", "The crystal's relaxation began in space group R3 with 10 atoms in the primitive cell, and didn't keep that symmetry.", "Against the structure on which the magnetic orders were first compared, the lowest one's relaxation strains the crystal by up to 5.9% and shifts atoms by up to 0.15 Å.", "The electrons with a U may settle in several states, and this is the lowest that a search found in this cell.", "The crystal has moments on Ag, which has no U, and in our tests on such compounds the gap in r²SCAN+U was typically a third of HSE06's."]}, "run_times": {"this_property": ["Our DFT code, r²SCAN+U single point with electric field gradients (20 atoms, 224 k-points, spin-polarised): 1.7 min on 16 vCPUs (Intel Xeon).", "Our DFT code, r²SCAN+U single point (20 atoms, 224 k-points, spin-polarised): 2.6 min on 16 vCPUs (Intel Xeon).", "Together these used 69 vCPU-minutes."]}}